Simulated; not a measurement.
{"formula": "YSc2N3", "space_group": "P-3m1", "property": "point defect", "of": {"defect": "Y on Sc's site"}, "method": {"name": "DD-RSH-CAM supercell at one k-point, with the atoms held where r²SCAN left them after a search in PBEsol, and corrected for its size", "program": "VASP 6.6.1, with our DFT code for the band gap and the permittivities, and pydefect 0.10.1 for the correction"}, "notes": ["An electron that might trap itself beside it wasn't sought. Only the nearest neighbours are listed, so longer bonds may be left out."], "caution": "The crystal's structure or ground state is in some doubt; see the notes after the results.", "structure": {"cell": {"a": 3.278, "c": 8.029}, "sites": [["Y", "1a", 0, 0, 0], ["Sc", "2d", "1/3", "2/3", 0.3404], ["N", "1b", 0, 0, 0.5], ["N", "2d", "1/3", "2/3", 0.8198]], "relaxed_in": "r²SCAN", "starting_structure": "a calculated one from the Open Quantum Materials Database"}, "values": {"host_band_gap_eV": 0.92, "stable_charges": [0], "transition_levels": []}, "ground_state": {"method": "r²SCAN", "program": "our DFT code", "energy_above_hull_meV_per_atom": 54, "magnetic_order": "none"}, "notes_on_the_results": {"notes": ["Charges from +2 to −2 were calculated, in a supercell of 54 atoms whose images lie 9.8 Å apart. There, at one mean-value k-point, away from Γ, VASP relaxed 14 defect structures with PBEsol, and then, with r²SCAN, the best at each charge that the defect held. A relaxation stops, often at its first step in the second functional, once it is predicted to gain under 4 meV more in the first or 8 meV in the second, and that gain is counted. One that runs out of steps may have up to 50 meV left. The size correction (after Kumagai and Oba) uses a static permittivity of 59.", "VASP then ran DD-RSH-CAM on one of the defect's structures and on the perfect cell, with the atoms held. Those are the states that were stable in r²SCAN or might become so, and the hybrid hasn't tested any other charge. The valence-band top is the perfect cell's highest level, moved by r²SCAN's step from its k-point to the true top, and the gap of 0.9 eV is DD-RSH-CAM's by our DFT code. DD-RSH-CAM's share of exact exchange falls from 100% at short range to 10% at long range, which is the inverse of the crystal's electronic permittivity, and is half way between at 0.3 Å.", "The defect is neutral at every Fermi level, with no level found in the gap. No positive state was found to be stable in the gap. No negative state was found to be stable in the gap.", "Counting from the valence-band top, the study from r²SCAN's energies, in HSE06's gap of 0.9 eV, has no level in the gap.", "At a charge of 0, it has 6 N at 2.35 Å, where Sc had 6 N at 2.29 Å.", "The remaining notes are on the crystal's structure and ground state.", "In r²SCAN, a gap as narrow as this crystal's is often half the real one, or less."], "on_the_method": {"known_error": "This sort of defect wasn't checked systematically, but donors' levels deeper than 0.1 eV were 0.4 eV from measured ones on average, and anion vacancies' 0.2 eV."}}, "run_times": {"this_property": ["Our DFT code, r²SCAN DFPT permittivity and Born charges with their ground state (6 atoms, 400 k-points, 1,176-point k-mesh for the density and further k-points of its own for the field's response): 17 s on 16 vCPUs (AMD EPYC).", "Our DFT code, RPA@r²SCAN dielectric matrix at one q-point with its ground state (6 atoms, 9 k-points, 671 empty bands, 150 eV screening cutoff): 7 s on 4 vCPUs (AMD EPYC).", "Our DFT code, DD-RSH-CAM single point (6 atoms, 243 k-points): 18 s on 16 vCPUs (AMD EPYC).", "Our DFT code, DD-RSH-CAM's screened stand-in single point with band energies (6 atoms, 243 k-points, bands at 1 k-point): 28 s on 16 vCPUs (AMD EPYC).", "Our DFT code, r²SCAN single point (6 atoms, 144 k-points): 7 s on 4 vCPUs (Intel Xeon Platinum 8488C).", "Our DFT code, HSE06 single point with band energies (6 atoms, 243 k-points, bands at 1 k-point): 19 s on 16 vCPUs (AMD EPYC).", "Our DFT code, r²SCAN single point with band energies (6 atoms, 243 k-points, bands at 4 k-points): 4 s on 4 vCPUs (Intel Xeon 6975P-C).", "Our DFT code, r²SCAN DFPT Γ-point phonons, permittivity and Born charges with their ground state (6 atoms, 400 k-points, 1,176-point k-mesh for the density and further k-points of its own for the field's response): 26 s on 16 vCPUs (AMD EPYC).", "pydefect, finite-size charge corrections, 11 runs: 2 to 4 s each on 4 vCPUs (Intel Xeon), summing to 25 s.", "Its runs, timed or not, include those on the perfect crystal, and the semilocal search for the defect's structures."]}}